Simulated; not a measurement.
{"title": "First ligand exchange, on hydroxylated monoclinic ZrO₂(001), with 7.5 bridging OH per nm²: HfCp(NMe₂)₃ binds at O–H and loses NMe₂ as HNMe₂", "sort": "first ligand exchange", "process": "Steps of this sort occur in a precursor's half-cycle of atomic layer deposition. These molecules and this surface are one of many combinations that were calculated for comparison, and need not be a working process.", "equation": "O–H* + HfCp(NMe₂)₃ → O–Hf(C₅H₅)(NMe₂)₂* + HNMe₂", "notation": "A star marks what is bound to the surface. Cp is cyclopentadienyl and NMe₂ is dimethylamido.", "surface": "hydroxylated monoclinic ZrO₂(001), with 7.5 bridging OH per nm²", "molecules": ["HfCp(NMe₂)₃, (cyclopentadienyl)tris(dimethylamido)hafnium", "HNMe₂, dimethylamine"], "series": [{"series": "on several surfaces: HfCp(NMe₂)₃ binds at X–H and loses NMe₂ as HNMe₂", "what_changes": "the surface", "here": "hydroxylated monoclinic ZrO₂(001), with 7.5 bridging OH per nm²"}, {"series": "on hydroxylated monoclinic ZrO₂(001), with 7.5 bridging OH per nm²: M(C₅H₅)(NMe₂)₃ binds at O–H and loses NMe₂ as HNMe₂", "what_changes": "the central atom M", "here": "Hf"}, {"series": "on hydroxylated monoclinic ZrO₂(001), with 7.5 bridging OH per nm²: a precursor of Hf binds at O–H and loses NMe₂ as HNMe₂", "what_changes": "the rest of the precursor", "here": "HfCp(NMe₂)₃"}, {"series": "on hydroxylated monoclinic ZrO₂(001), with 7.5 bridging OH per nm²: HfCp(NMe₂)₃ loses one NMe₂ after another, the first as it arrives from the gas", "what_changes": "the number of ligands already lost", "here": 0}], "method": {"slab": "The slab was cut from the bulk crystal, with 4 trilayers, of which the lowest is held. Water was split on it, at places that were sought with the learned potential PET-MAD and ranked in r²SCAN+rVV10. Its back has the same ending, which is held too. The cell has r²SCAN+rVV10's own lattice constants. For this record DFT relaxed all but the 36 held atoms of the slab's 120 (Zr₃₂H₁₆O₇₂), in a periodic cell of 10.26 by 10.46 Å at 90° (1.07 nm²) that is 30 Å high. Any DFT that went into making the slab beforehand, as for its lattice constants, was done in our DFT code, another plane-wave PAW code.", "dft": "Plane-wave PAW DFT in VASP 6.6.1, with a cutoff of 500 eV, the Γ point alone, Gaussian smearing of 0.01 eV and a dipole correction. Each gas is one molecule in a box, at the same cutoff. The PAW datasets are VASP's C_GW_new, H_GW, Hf_sv_GW, N_GW_new, O_GW_new and Zr_sv_GW, whose projectors are applied in real space on slabs. Structures were converged on r²SCAN+rVV10's own forces, to 0.03 eV/Å unless a doubt says otherwise, by our optimiser, in which a learned potential only chooses the next point. Each energy is then a single point from a fresh start, with its total moment held at a whole number. Where a closed shell on a slab had orbitals that polarise easily, or a narrow gap, a start with opposed moments was tried too, and a triplet if that won, if the gap was narrow or, in r²SCAN+rVV10, if one atom had filled and empty levels close together. A molecule with a small gap was tried at other total moments. Other methods began from r²SCAN+rVV10's moments, and on a slab kept an open shell's total. The lowest state is given, and that search can miss a lower one. The values in HSE06-D3(BJ), rev-vdW-DF2 and RPBE are such single points on r²SCAN+rVV10's structures, and not those methods' own minima or saddles. RPBE has no dispersion term, so can put a state that dispersion binds, as it does a large adsorbed molecule, far too high. Short launches in RPBE start each run, seed its spins, and print the charges of r²SCAN+rVV10's orbitals, which they then hold still. Their energies and forces, of which VASP can warn, aren't used.", "search": "Paths were searched with the potential PET-MAD (PET-MAD-S 1.6, learned from r²SCAN without spin), with D3(BJ) added. From 28 choices of reacting atoms it relaxed 218 poses with the bonds half made, tried to climb from 32 of them to saddles, and drove the bonds from 20 other starts, and found 44 paths, repeats included. The choices were of these sorts: at an OH bonded to two Zr, with that group's own hydrogen; at an OH bonded to two Zr, with the proton of a neighbour, an OH bonded to two Zr; at an O atom bonded to two Zr, with the proton of a neighbour, an OH bonded to two Zr; at an OH bonded to two Zr, with that group's own hydrogen, from a start that also touches an OH bonded to two Zr; at an OH bonded to two Zr, with that group's own hydrogen, from a start that also touches an O atom bonded to two Zr. A second learned potential made 192 further searches for saddles and relaxed 200 poses of the adsorbed gas. The path that is given began as the second potential's proposal. 5 of the lowest paths were then tried in DFT. The record gives one that runs downhill from the gas if there is one, and otherwise the lowest, preferring those without side reactions. Each saddle has a negative curvature in DFT, and was followed down on both sides. A lower path, or another reaction altogether, may exist. Any barrier between the gas and the path's start wasn't searched for in DFT.", "zero_point_terms": "They are harmonic, from the vibrations of 17 atoms at and around the reacting bonds, with all the others held. Each is for r²SCAN+rVV10's own states, and needn't suit a method whose value is between others. None is given for a value whose free molecule isn't wholly among those atoms. DFT's are from central differences of 0.03 Å, which soften the turning of an X–H, so that a free H₂'s or HF's reads up to about 200i cm⁻¹. "}, "known_errors": ["This sort of step missed our check against measurements. Against 4 measured apparent activation energies, of silanes with silica's OH and of water with Al–CH₃, with zero-point terms added, r²SCAN+rVV10 was off by 0.27 eV on average (31% of their mean size), and too low in 2. On the same structures the error was 0.26 eV (30%) in HSE06-D3(BJ), 0.28 eV (33%) in rev-vdW-DF2, 0.48 eV (56%) in RPBE. Of 5 differences over 0.3 eV between those cases, r²SCAN+rVV10 had the right sign in 3, and was off by 0.45 eV (55%) on average. One reference was measured in supercritical CO₂, and one is our slope through two measured rates. No barrier of a metal precursor, or on a nitride, was checked. As a rough test of energies, one molecule's ligand exchanges in r²SCAN+rVV10 released this share of a whole cycle's measured heat, which includes the film's condensation: 72% for Al₂O₃. These checks, and any counts of repeated searches, are from calculations in our DFT code, another code. On our DFT code's structures for 81 cases, VASP's barriers and energies differed from that code's by a mean 0.016 eV in r²SCAN+rVV10 (1.4% of their mean size), by 0.009 eV or less in HSE06-D3(BJ) and RPBE (under 1%), and by 0.031 eV in rev-vdW-DF2 (3%). In the 38 quickest of 64 cases that were repeated whole, r²SCAN+rVV10's values differed by a median 0.013 eV (1%). But three of those searches ended with another path or site, and had values up to fourfold, or 1.5 eV, apart.", "In 97 random steps of this kind, searched with one potential, a second search with twice the tries found a path more than 0.1 eV lower, or one with no barrier, in 16, where barriers averaged 0.9 eV. Three slower ones hadn't ended, and neither search can find a mechanism that wasn't among its routes.", "In our DFT code, a finer k-mesh moved barriers and reaction energies by under 0.01 eV on average (under 1%), and by 0.17 eV at most.", "Energies are electronic ones, extrapolated to no smearing, with no zero-point, thermal or entropy terms and no spin–orbit coupling. They hold for this slab and coverage, and the slab's size wasn't varied for this case."], "doubts": ["Some of these results are doubtful; see the notes after them."], "reacting_bonds": {"site_and_mechanism": "at an OH bonded to two Zr, with the proton of a neighbour, an OH bonded to two Zr", "bonds_to_form": ["H110–N133", "Hf121–O114"], "bonds_to_break": ["O103–H110"], "bonds_free_to_break_or_stay": ["Hf121–N133"]}, "outcome": "One saddle was found on the path.", "values": [{"quantity": "barrier", "definition": "The energy of the saddle less that of the adsorbed complex. The path itself starts 0.20 eV above the latter, and no barrier between those two was calculated. In RPBE, another of the path's saddles or minima gives a larger value, which is the one given.", "eV": {"r²SCAN+rVV10": 0.22, "HSE06-D3(BJ)": 0.31, "rev-vdW-DF2": 0.15, "RPBE": -0.04}, "agreement": "The slab's 3 methods with dispersion span 0.16 eV, or 73% of r²SCAN+rVV10's value. RPBE, without dispersion, has the opposite sign to r²SCAN+rVV10.", "zero_point_term_to_add_eV": {"r²SCAN+rVV10": -0.04}}, {"quantity": "saddle's energy from the gas", "definition": "The energy of the saddle less that of the reactants apart. It's negative where the saddle lies below the gas's level.", "eV": {"r²SCAN+rVV10": -1.15, "HSE06-D3(BJ)": -1.27, "rev-vdW-DF2": -0.82, "RPBE": 1.74}, "agreement": "The slab's 3 methods with dispersion agree on the sign, and span 0.45 eV, or 39% of r²SCAN+rVV10's value. RPBE, without dispersion, has the opposite sign to r²SCAN+rVV10."}, {"quantity": "reverse barrier", "definition": "The energy of the saddle less that of the path's end.", "eV": {"r²SCAN+rVV10": 0.48, "HSE06-D3(BJ)": 0.51, "rev-vdW-DF2": 0.53, "RPBE": 0.91}, "agreement": "The slab's 3 methods with dispersion span 0.05 eV, or 10% of r²SCAN+rVV10's value.", "zero_point_term_to_add_eV": {"r²SCAN+rVV10": -0.15}}, {"quantity": "largest rise", "definition": "Each method's own largest rise from one state to a later one, between the reactants and the products, among the states that it calculated. In r²SCAN+rVV10 it's from the adsorbed complex to the saddle.", "eV": {"r²SCAN+rVV10": 0.22, "HSE06-D3(BJ)": 0.31, "rev-vdW-DF2": 0.15, "RPBE": 2.18}, "agreement": "The slab's 3 methods with dispersion span 0.16 eV, or 73% of r²SCAN+rVV10's value.", "zero_point_term_to_add_eV": {"r²SCAN+rVV10": -0.04}}, {"quantity": "adsorption energy", "definition": "The energy of the adsorbed complex less that of the reactants apart. It's negative where the gas binds, before it reacts. In that state a ligand has slipped on its centre (Hf121–C122, Hf121–C125 and Hf121–C126 parted). Only places near the reacting sites were searched.", "eV": {"r²SCAN+rVV10": -1.37, "HSE06-D3(BJ)": -1.58, "rev-vdW-DF2": -0.97, "RPBE": 2.18}, "agreement": "The slab's 3 methods with dispersion agree on the sign, and span 0.61 eV, or 45% of r²SCAN+rVV10's value. RPBE, without dispersion, has the opposite sign to r²SCAN+rVV10."}, {"quantity": "reaction energy", "definition": "The energy of the products apart less that of the reactants apart. It's negative where the step releases energy. The surface after was relaxed from this path's end, and may not be in its lowest form.", "eV": {"r²SCAN+rVV10": -1.86, "HSE06-D3(BJ)": -2.01, "rev-vdW-DF2": -1.53, "RPBE": 0.65}, "agreement": "The slab's 3 methods with dispersion agree on the sign, and span 0.48 eV, or 26% of r²SCAN+rVV10's value. RPBE, without dispersion, has the opposite sign to r²SCAN+rVV10."}, {"quantity": "reaction energy to the lowest product found", "definition": "The same equation's energy, to the lowest product of a separate search over sites and conformers, which a learned potential proposed and DFT relaxed. No path to that product was calculated. This case's series take this value. Its route or site, before it relaxed: at an OH bonded to two Zr, with the proton of a neighbour, an OH bonded to two Zr. In it O103 is bonded to Zr94, Hf121 and Zr99; O114 is bonded to H117, Zr97, Hf121 and Zr94.", "eV": {"r²SCAN+rVV10": -2.31, "HSE06-D3(BJ)": -2.45, "rev-vdW-DF2": -1.94, "RPBE": 0.35}, "agreement": "The slab's 3 methods with dispersion agree on the sign, and span 0.51 eV, or 22% of r²SCAN+rVV10's value. RPBE, without dispersion, has the opposite sign to r²SCAN+rVV10."}, {"quantity": "reaction energy before anything leaves", "definition": "The energy of the path's end less that of the reactants apart.", "eV": {"r²SCAN+rVV10": -1.63, "HSE06-D3(BJ)": -1.78, "rev-vdW-DF2": -1.35, "RPBE": 0.84}, "agreement": "The slab's 3 methods with dispersion agree on the sign, and span 0.43 eV, or 26% of r²SCAN+rVV10's value. RPBE, without dispersion, has the opposite sign to r²SCAN+rVV10."}, {"quantity": "desorption energy of what leaves", "definition": "The energy of the products apart less that of the path's end. It includes the surface's relaxation afterwards, and no barrier to it was searched for.", "eV": {"r²SCAN+rVV10": -0.23, "HSE06-D3(BJ)": -0.23, "rev-vdW-DF2": -0.18, "RPBE": -0.18}, "agreement": "The slab's 3 methods with dispersion agree on the sign, and span 0.05 eV, or 22% of r²SCAN+rVV10's value. RPBE, without dispersion, has the same sign as r²SCAN+rVV10.", "zero_point_term_to_add_eV": {"r²SCAN+rVV10": -0.11}}], "rate_constants": {"about": "log₁₀ of rates in s⁻¹ over one saddle at one site, by harmonic transition-state theory. Each takes its method's energies, and r²SCAN+rVV10's quantum vibrations of the atoms that the zero-point terms cover, with those under 50 cm⁻¹ raised to that. The spread is that of the methods with dispersion. It isn't the whole error, since tunnelling, other paths, anharmonic motion and the other atoms' entropy are left out. None is given where a barrier is too low for the theory, or from a molecule that the method binds by under 3kT. They haven't been checked against measurements, and aren't rates of growth or etching.", "tables": [{"of": "From the adsorbed complex over the saddle. The molecule can desorb instead, so this doesn't rank gases by how readily they react. In RPBE another saddle or minimum gives a larger rise, so there the step is probably slower.", "rates": [{"celsius": 100, "log10_per_second": {"r²SCAN+rVV10": 9.8, "HSE06-D3(BJ)": 8.5, "rev-vdW-DF2": 10.7, "RPBE": null}, "spread_in_decades": 2.2}, {"celsius": 200, "log10_per_second": {"r²SCAN+rVV10": 10.2, "HSE06-D3(BJ)": 9.2, "rev-vdW-DF2": 10.9, "RPBE": null}, "spread_in_decades": 1.7}, {"celsius": 300, "log10_per_second": {"r²SCAN+rVV10": 10.5, "HSE06-D3(BJ)": 9.7, "rev-vdW-DF2": 11.1, "RPBE": null}, "spread_in_decades": 1.4}, {"celsius": 400, "log10_per_second": {"r²SCAN+rVV10": 10.7, "HSE06-D3(BJ)": 10.0, "rev-vdW-DF2": 11.2, "RPBE": null}, "spread_in_decades": 1.2}]}]}, "notes": ["HSE06-D3(BJ)'s exact exchange is on VASP's coarser grid (PRECFOCK = Fast). "], "states": {"about": "All of these are r²SCAN+rVV10's, unless a key names another method. An atom's number is its place in the cell, and a bonded neighbour is any atom within about 1.3 times the sum of the covalent radii, which at a saddle can be a mere contact. Energies count from the surface before the step, with any arriving gas far away. An imaginary wavenumber is from DFT's curvature along a direction that the optimiser's model gave, so its size is roughly a lower limit. Stiff vibrations are the harmonic ones above 1300 cm⁻¹, of the atoms around the reacting bonds alone. A slab's gap and edges are those of the whole thin slab at its k-points, surface states and underside included, so they aren't the material's own. Where a molecule has no bound empty level, its LUMO is a state of its box. The dipole is the whole cell's, and is positive where its positive end is on top. Bader's charges are from VASP's smooth valence density, in basins that critic2 found, and in tests lay up to 0.23 e from those of our DFT code (about 6% of Si's, and 10% of H's). Bader's charges are left out where their basins were doubtful, and on a slab with covalent bonds between like atoms, where their signs can mislead. Hirshfeld's are on another scale, and are usually several times smaller. ", "in_order": [{"state": "the surface before the step", "is": "a minimum", "lengths_Å": {"O103–H110": 0.98}, "stiff_vibrations_per_cm": [3539, 3810], "bonded_neighbours_Å": {"O103": "H110 0.98, Zr99 2.17, Zr94 2.20", "H110": "O103 0.98", "O114": "H117 0.96, Zr97 2.16, Zr94 2.22"}, "bader_charges_e": {"O103": -1.37, "H110": 0.67, "O114": -1.34}, "hirshfeld_charges_e": {"O103": -0.38, "H110": 0.1, "O114": -0.38}, "gap_eV": {"r²SCAN+rVV10": 4.4, "HSE06-D3(BJ)": 5.52}, "band_edges_from_the_vacuum_eV": {"r²SCAN+rVV10": {"highest_filled": -7.09, "lowest_empty": -2.7}, "HSE06-D3(BJ)": {"highest_filled": -7.86, "lowest_empty": -2.33}}, "dipole_e_Å": -0.02}, {"state": "the arriving gas", "is": "a molecule of HfC₁₁H₂₃N₃", "lengths_Å": {"Hf121–N133": 2.04}, "bonded_neighbours_Å": {"Hf121": "N151 2.04, N133 2.04, N142 2.05, C125 2.51, C124 2.53, C126 2.54, C122 2.55, C123 2.56", "N133": "C134 1.44, C132 1.46, Hf121 2.04"}, "hirshfeld_charges_e": {"N133": -0.26}, "homo_lumo_gap_eV": {"r²SCAN+rVV10": 3.76, "HSE06-D3(BJ)": 4.57}}, {"state": "the adsorbed complex", "is": "a minimum off the path, the lowest that was found with the gas whole, which may lie at another site", "energy_eV": -1.37, "lengths_Å": {"Hf121–N133": 2.05, "Hf121–O107": 2.18, "N142–Zr99": 2.37}, "bonded_neighbours_Å": {"Zr99": "O89 2.03, O103 2.11, O107 2.12, O88 2.15, O83 2.29, O116 2.29, N142 2.37", "O107": "Zr99 2.12, Zr95 2.14, Hf121 2.18", "Hf121": "N133 2.05, N151 2.05, N142 2.24, O107 2.18, O116 2.39, C124 2.59, C123 2.71", "N133": "C134 1.44, C132 1.45, Hf121 2.05", "N142": "C143 1.47, C141 1.48, Hf121 2.24, Zr99 2.37"}, "hirshfeld_charges_e": {"O107": -0.45, "N133": -0.25, "N142": -0.25}, "gap_eV": {"r²SCAN+rVV10": 2.32, "HSE06-D3(BJ)": 3.12}, "dipole_e_Å": 0.13, "other_bonds_since_the_reactants": "Zr97–C123, Zr99–N142, O107–Hf121 and O116–Hf121 formed, and Hf121–C122, Hf121–C125 and Hf121–C126 parted"}, {"state": "the path's start", "is": "a minimum", "energy_eV": -1.17, "lengths_Å": {"H110–N133": 1.74, "Hf121–O114": 2.38, "O103–H110": 1.02, "Hf121–N133": 2.12}, "bonded_neighbours_Å": {"O103": "H110 1.02, Zr94 2.13, Zr99 2.16", "H110": "O103 1.02", "O114": "H117 0.97, Zr97 2.22, Zr94 2.36, Hf121 2.38", "Hf121": "N151 2.08, N133 2.12, N142 2.18, O114 2.38, C126 2.53, C125 2.53, C122 2.54, C124 2.57, C123 2.58", "N133": "C132 1.46, C134 1.46, Hf121 2.12"}, "hirshfeld_charges_e": {"O103": -0.37, "H110": 0.08, "O114": -0.36, "N133": -0.22}, "gap_eV": {"r²SCAN+rVV10": 2.3, "HSE06-D3(BJ)": 3.2}, "dipole_e_Å": 0.2, "other_bonds_since_the_reactants": "Zr97–N142 formed"}, {"state": "the saddle", "is": "a saddle", "energy_eV": -1.15, "lengths_Å": {"H110–N133": 1.47, "Hf121–O114": 2.36, "O103–H110": 1.11, "Hf121–N133": 2.19}, "angles_deg": {"O103–H110–N133": 167, "Hf121–N133–H110": 104, "N133–Hf121–O114": 80}, "imaginary_wavenumber_per_cm": 245, "bonded_neighbours_Å": {"O103": "H110 1.11, Zr94 2.10, Zr99 2.14", "H110": "O103 1.11", "O114": "H117 0.97, Zr97 2.22, Zr94 2.38, Hf121 2.36", "Hf121": "N151 2.08, N142 2.13, N133 2.19, O114 2.36, C126 2.52, C125 2.52, C122 2.54, C124 2.55, C123 2.57", "N133": "C132 1.46, C134 1.47, Hf121 2.19"}, "hirshfeld_charges_e": {"O103": -0.39, "H110": 0.07, "O114": -0.36, "N133": -0.2}, "gap_eV": {"r²SCAN+rVV10": 2.36, "HSE06-D3(BJ)": 3.26}, "dipole_e_Å": 0.23}, {"state": "the path's end", "is": "a minimum", "energy_eV": -1.63, "lengths_Å": {"H110–N133": 1.04, "Hf121–O114": 2.29, "O103–H110": 1.86, "Hf121–N133": 2.36}, "bonded_neighbours_Å": {"O103": "Zr94 1.98, Zr99 2.06", "H110": "N133 1.04", "O114": "H117 0.97, Zr97 2.21, Zr94 2.70, Hf121 2.29", "Hf121": "N142 2.05, N151 2.10, N133 2.36, O114 2.29, C125 2.50, C126 2.51, C124 2.52, C122 2.53, C123 2.55", "N133": "H110 1.04, C132 1.48, C134 1.48, Hf121 2.36"}, "hirshfeld_charges_e": {"O103": -0.47, "H110": 0.07, "O114": -0.36, "N133": -0.13}, "gap_eV": {"r²SCAN+rVV10": 2.63, "HSE06-D3(BJ)": 3.56}, "dipole_e_Å": 0.4, "other_bonds_since_the_reactants": "Zr94–O114 parted"}, {"state": "the surface after the step", "is": "a minimum", "lengths_Å": {"Hf121–O114": 2.24}, "stiff_vibrations_per_cm": [3785], "bonded_neighbours_Å": {"O103": "Zr99 2.13, Zr94 2.19, Hf121 2.21", "O114": "H117 0.96, Zr94 2.17, Zr97 2.22, Hf121 2.24", "Hf121": "N151 2.09, N142 2.33, O105 2.17, O103 2.21, O114 2.24, C125 2.56, C124 2.56, C123 2.59, C122 2.60, C126 2.61"}, "hirshfeld_charges_e": {"O103": -0.49, "O114": -0.35}, "gap_eV": {"r²SCAN+rVV10": 2.24, "HSE06-D3(BJ)": 3.13}, "band_edges_from_the_vacuum_eV": {"r²SCAN+rVV10": {"highest_filled": -4.73, "lowest_empty": -2.49}, "HSE06-D3(BJ)": {"highest_filled": -5.27, "lowest_empty": -2.14}}, "dipole_e_Å": 0.11, "other_bonds_since_the_reactants": "Zr97–N142, O103–Hf121 and O105–Hf121 formed"}, {"state": "the leaving gas", "is": "a molecule of C₂H₇N", "lengths_Å": {"H110–N133": 1.01}, "bonded_neighbours_Å": {"H110": "N133 1.01", "N133": "H110 1.01, C134 1.45, C132 1.45"}, "bader_charges_e": {"H110": 0.4, "N133": -1.14}, "hirshfeld_charges_e": {"H110": 0.1, "N133": -0.17}, "homo_lumo_gap_eV": {"r²SCAN+rVV10": 5.13, "HSE06-D3(BJ)": 5.61}}]}, "structures": {"about": "Positions in Å of the reacting groups and the atoms that hold them, with the vacuum along +z. The slab is periodic in its plane, so two bonded atoms may be printed a cell apart. The minima and saddles are r²SCAN+rVV10's.", "the path's start": "Zr94 1.67 2.84 15.63; Zr97 3.83 5.51 16.02; Zr99 -1.30 5.44 15.84; O103 0.43 4.34 16.51; H110 0.74 4.64 17.43; O114 2.90 3.95 17.30; H117 3.47 3.18 17.44; Hf121 2.82 4.83 19.52; C122 2.04 2.88 20.96; C123 2.54 2.28 19.78; C124 3.93 2.52 19.73; C125 4.29 3.28 20.88; C126 3.12 3.49 21.64; H127 1.01 2.88 21.30; H128 1.98 1.74 19.03; H129 4.61 2.18 18.96; H130 5.28 3.62 21.13; H131 3.06 4.03 22.57; C132 0.32 6.55 18.90; N133 0.77 5.17 19.09; C134 -0.37 4.37 19.54; H135 -0.22 6.68 17.94; H136 -0.38 6.86 19.68; H137 1.16 7.25 18.89; H138 -0.18 3.30 19.37; H139 -0.58 4.51 20.61; H140 -1.28 4.64 19.00; C141 5.91 5.30 19.06; N142 4.58 5.84 18.73; C143 4.66 7.29 18.86; H144 5.96 4.23 18.91; H145 6.69 5.78 18.46; H146 6.18 5.51 20.12; H147 5.12 7.77 17.98; H148 3.67 7.72 19.04; H149 5.28 7.59 19.72; C150 3.84 6.65 21.79; N151 2.67 6.27 21.02; C152 1.50 6.51 21.83; H153 3.83 6.20 22.79; H154 4.77 6.34 21.30; H155 3.89 7.74 21.94; H156 0.59 6.16 21.36; H157 1.38 7.58 22.06; H158 1.58 6.00 22.81", "the saddle": "Zr94 1.64 2.87 15.66; Zr97 3.83 5.50 15.98; Zr99 -1.27 5.42 15.84; O103 0.45 4.34 16.55; H110 0.74 4.66 17.57; O114 2.95 3.96 17.32; H117 3.53 3.20 17.42; Hf121 2.89 4.80 19.53; C122 2.16 2.83 20.96; C123 2.70 2.25 19.79; C124 4.08 2.55 19.76; C125 4.39 3.31 20.91; C126 3.20 3.48 21.66; H127 1.12 2.79 21.27; H128 2.17 1.70 19.02; H129 4.79 2.24 19.00; H130 5.36 3.70 21.19; H131 3.10 4.02 22.59; C132 0.32 6.48 18.85; N133 0.80 5.11 18.97; C134 -0.29 4.27 19.49; H135 -0.25 6.63 17.91; H136 -0.36 6.75 19.66; H137 1.15 7.20 18.83; H138 -0.10 3.21 19.29; H139 -0.42 4.38 20.58; H140 -1.24 4.54 19.02; C141 6.01 5.34 19.16; N142 4.65 5.81 18.89; C143 4.68 7.28 18.93; H144 6.10 4.26 19.02; H145 6.74 5.83 18.51; H146 6.31 5.57 20.20; H147 5.13 7.71 18.02; H148 3.68 7.68 19.07; H149 5.29 7.64 19.77; C150 3.75 6.67 21.81; N151 2.62 6.23 21.01; C152 1.42 6.44 21.80; H153 3.73 6.22 22.82; H154 4.70 6.39 21.35; H155 3.75 7.76 21.96; H156 0.54 6.04 21.31; H157 1.24 7.51 22.00; H158 1.50 5.95 22.79", "the path's end": "Zr94 1.56 2.91 15.63; Zr97 3.82 5.50 15.94; Zr99 -1.22 5.40 15.84; O103 0.44 4.34 16.41; H110 1.08 5.01 18.02; O114 3.05 4.14 17.51; H117 3.46 3.26 17.49; Hf121 3.20 4.82 19.69; C122 2.52 2.77 21.00; C123 3.12 2.27 19.82; C124 4.48 2.65 19.84; C125 4.72 3.37 21.04; C126 3.51 3.44 21.76; H127 1.48 2.65 21.29; H128 2.63 1.73 19.02; H129 5.21 2.44 19.07; H130 5.66 3.80 21.35; H131 3.36 3.93 22.71; C132 0.42 6.59 19.10; N133 0.97 5.21 19.04; C134 -0.06 4.24 19.48; H135 -0.44 6.68 18.43; H136 0.09 6.82 20.11; H137 1.19 7.30 18.80; H138 0.24 3.24 19.16; H139 -0.16 4.25 20.56; H140 -1.03 4.48 19.04; C141 6.31 5.54 19.43; N142 4.91 5.87 19.25; C143 4.77 7.31 19.07; H144 6.48 4.46 19.33; H145 6.93 6.04 18.68; H146 6.67 5.86 20.42; H147 5.16 7.65 18.10; H148 3.73 7.62 19.17; H149 5.35 7.87 19.83; C150 3.78 6.78 22.01; N151 2.73 6.18 21.22; C152 1.55 6.12 22.06; H153 3.91 6.26 22.98; H154 4.75 6.75 21.50; H155 3.56 7.83 22.25; H156 0.73 5.59 21.60; H157 1.19 7.13 22.33; H158 1.77 5.61 23.02"}, "notes_on_the_results": {"doubts": ["What leaves is still bonded at the path's end (Hf121–N133), yet its leaving costs little or nothing. The surface's rearrangement afterwards probably hides that cost, so the desorption energy and the largest rise may be far too low.", "In the saddle the molecule comes within 2.7 Å of its periodic image, so the values are those of a crowded layer."]}, "run_times": ["search for the step's paths with the learned potential PET-MAD and D3(BJ) (158 atoms): 9,896 s on 16 vCPUs (AMD EPYC).", "first guesses at the step's saddles with the learned potential PET-MAD and D3(BJ) (158 atoms): 768 s on 16 vCPUs (AMD EPYC).", "searches for saddles and their ends with a learned potential, and not DFT, 3 runs (158 atoms): 39 to 250 s each on one shared H100.", "turning groups about their bonds, with no energies: 3 s on 4 vCPUs (AMD EPYC).", "relaxations with a learned potential, and not DFT, 2 runs (148 to 158 atoms): 43 to 63 s each on one shared H100.", "checks of the proposed structures with the learned potential PET-MAD and D3(BJ), 2 runs (158 atoms): 111 to 504 s each on 8 vCPUs (Intel Xeon).", "r²SCAN+rVV10 relaxation in VASP, with the learned potential PET-MAD choosing the steps, 11 runs (120 to 158 atoms): 656 to 2,739 s each on 32 vCPUs (AMD EPYC, Intel Xeon).", "r²SCAN+rVV10 single point in VASP, after a rough start in RPBE, 14 runs (120 to 158 atoms): 284 to 813 s each on 32 vCPUs (AMD EPYC, Intel Xeon).", "r²SCAN+rVV10 relaxation of a molecule in VASP, with the learned potential PET-MAD choosing the steps, 3 runs (10 to 38 atoms): 133 to 2,849 s each on 8 vCPUs (AMD EPYC, Intel Xeon).", "r²SCAN+rVV10 single point of a molecule in VASP, after a rough start in RPBE, 3 runs (10 to 38 atoms): 127 to 1,393 s each on 8 vCPUs (AMD EPYC, Intel Xeon).", "r²SCAN+rVV10 search for saddles and their ends in VASP, with the learned potential PET-MAD choosing the steps (158 atoms): 15,697 s on 32 vCPUs (AMD EPYC).", "search for the lowest product with the learned potential PET-MAD and D3(BJ) (158 atoms): 957 s on 16 vCPUs (AMD EPYC).", "relaxations with the learned potential PET-MAD and D3(BJ) (148 atoms): 425 s on 16 vCPUs (Intel Xeon).", "rev-vdW-DF2 single point in VASP, after a rough start in RPBE, 7 runs (120 to 158 atoms): 253 to 477 s each on 16 vCPUs (AMD EPYC).", "RPBE single point in VASP, after a rough start in RPBE, 7 runs (120 to 158 atoms): 204 to 356 s each on 16 vCPUs (AMD EPYC, Intel Xeon).", "HSE06-D3(BJ) single point in VASP, after a rough start in RPBE, 7 runs (120 to 158 atoms): 769 to 2,256 s each on 32 vCPUs (AMD EPYC, Intel Xeon).", "rev-vdW-DF2 single point of a molecule in VASP, after a rough start in RPBE, 2 runs (10 to 38 atoms): 59 to 1,259 s each on 8 vCPUs (AMD EPYC).", "RPBE single point of a molecule in VASP, after a rough start in RPBE, 2 runs (10 to 38 atoms): 37 to 496 s each on 8 vCPUs (AMD EPYC).", "HSE06-D3(BJ) single point of a molecule in VASP, after a rough start in RPBE, 2 runs (10 to 38 atoms): 42 to 161 s each on 8 vCPUs (AMD EPYC, Intel Xeon).", "r²SCAN+rVV10 force constants by finite differences in VASP, 6 runs (120 to 158 atoms): 2,784 to 14,107 s each on 32 vCPUs (AMD EPYC, Intel Xeon).", "r²SCAN+rVV10 force constants by finite differences in VASP, 2 runs (10 to 38 atoms): 1,768 to 13,114 s each on 8 vCPUs (AMD EPYC, Intel Xeon)."]}